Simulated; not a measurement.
{"film": "amorphous In–Ga–Zn oxide (In:Ga:Zn = 2:3:1)", "defect": "an oxygen vacancy", "method": "Plane-wave PAW DFT in VASP 6.6.1, with the potentials In_d, Ga_d_GW, Zn, O and H, at 450 eV, in a periodic amorphous cell of about 72 metal atoms, made self-consistent at the one k-point (¼, ¼, ¼). Each run begins with a rough one in PBEsol, which in a charged cell gives a BRMIX warning, as it starts from neutral atoms. Every run is a single point at a structure that r²SCAN relaxed in our DFT code, in a cell that a learned potential had quenched. A defect's structure is a minimum from a search about one site. It needn't be the lowest there, nor its charge the stable one. The cell has one defect for about 100 O, and a uniform background cancels any charge. Its O are matched to the perfect film's by the least movement, which also names any vacant site, and a distance from the defect is from the nearest of that site and its H. The O K edge is the absorption of X-rays by one O's 1s electron, in the dipole approximation, as the mean of three polarisations. The cell is made self-consistent, without spin, with a whole 1s electron or half of one taken from that O and from the cell, in the meta-GGA r²SCAN or LAK. With that density held, the empty levels are found at four special k-points. A line's energy is its level, plus the cost in total energy of the whole hole in the same functional, plus one constant for each method, which puts crystalline ZnO's highest peak at 537.6 eV, the median of seven published spectra, which span 1.1 eV. Lines are Gaussians, 1 eV wide at half height, and there are no vibrations or excitations of a second electron. Everything is for 528 to 548 eV. The edge is where the cross-section first reaches 0.25 Mb, the mean energy is weighted by it, and a peak is a maximum that stands out by 3% of the highest. An initial-state shift is the depth of r²SCAN's 1s level with no hole, less the mean in the perfect cell. For that, the levels of the half of the atoms that lie furthest from the defect are aligned with the perfect cell's. The O is the hydroxyl's, or at a vacancy the one within 4 Å whose level the vacancy changes most, up or down. It's compared with the O at the same site of the perfect film. A film's spectrum would be the mean over all its O. The initial-state shifts aren't corrected for the charged defect's periodic images or background. In, Ga and Zn count as bonded to O within 2.65, 2.35 and 2.5 Å, and to H within 2.45, 2.2 and 2.25, and H to O within 1.3.", "film's_making": "The film is modelled by 8 cubic, periodic and stoichiometric cells of 174 atoms, with no surface and no hydrogen of their own. A learned potential cooled each from a melt, at 10 K/ps from 1,900 to 700 K, at no pressure. r²SCAN relaxed the cells to zero pressure, though a cube keeps a shear stress of about 1 GPa, and aged them: it put a vacancy (neutral, and +2) or a proton at each O, or a hydride beside each metal atom, relaxed, undid that and relaxed again, and kept any form that was over 0.04 eV lower with no O–O or metal–metal bond. A wider search can still find lower ones. A sputtered or ALD film isn't made so, and its structure may differ.", "known_errors": "At three sites in r²SCAN with a whole hole, a 3×3×3 mesh in place of the four k-points changed the cross-section by 1% on average, and moved the edge and peaks by at most 0.1 eV, though a faint peak can come or go. No larger cell was tried, and no second code has repeated a spectrum.", "lab_check": "Six measured peaks of crystalline β-Ga₂O₃, In₂O₃ and Mg(OH)₂ were compared with our nearest ones. On the scale that we had fixed beforehand, from the highest peaks of ZnO and MgO, r²SCAN's with a whole hole were 1.0 eV off on average, or 30% of the peaks' spacing, which misses our bar of 15%. That matched different peaks of MgO, so after seeing the spectra we set the scale here on ZnO alone. On it the miss is 0.5 eV (15%) with a whole hole in either functional, which is no fresh test. Half a hole does as well on the oxides, but gives no separate first peak in the hydroxide. The heights weren't checked, and we found no measured spectrum of a film like these or of a defect.", "series": "O K edges: oxygen vacancies in amorphous In–Ga–Zn oxide (In:Ga:Zn = 2:3:1)", "cell": {"name": "cell 5, site 122", "atoms_with_no_defect": "In24 Ga36 Zn12 O102", "side_Å": 12.95, "film's_density_g/cm³": 5.81}, "charge": "+2", "metals_about_the_vacant_site_in_the_perfect_film": "In4", "atoms_within_4_Å_of_the_defect_or_described_below,_by_their_numbers_in_this_cell,_xyz_in_Å": "the vacant site: 0.00 0.00 0.00; O 154: -0.49 1.14 -1.39; In 22: 1.39 0.25 -1.36; O 164: 1.48 -1.40 -0.05; In 20: 0.89 0.44 2.02; O 166: -0.40 -1.09 2.02; In 8: -2.17 0.88 -0.12; In 4: -0.43 -2.30 0.26; O 168: 2.03 1.47 0.61; O 100: -2.31 -1.26 -0.30; O 85: -2.64 0.79 2.06; O 99: 1.00 -0.68 -3.27; O 125: -2.01 2.91 0.60; O 88: -0.97 -3.19 -1.57; O 80: -0.08 1.73 3.32; Ga 53: 1.88 3.30 0.14; O 82: -2.16 -0.72 -3.14; O 161: 3.07 1.22 -2.05; Ga 26: -2.41 -2.25 -2.21; Ga 28: 3.20 -2.32 -0.41; O 171: 2.56 -0.43 3.02", "about_this_form": ["The film doesn't go back once this defect is undone, so its changes include a lasting rearrangement."], "O": "atom 168", "is": "the most changed O within 4 Å", "neighbours_(and_how_many_O_each_metal_has)": "Ga at 1.90 Å (4 O), Zn at 2.03 Å (4 O), In at 2.08 Å (4 O), In at 2.41 Å (5 O)", "from_the_defect_Å": 2.58, "in_the_perfect_film": "Ga at 1.82 Å (4 O), Zn at 1.94 Å (4 O), In at 2.13 Å (5 O)", "moved_from_there_Å": 0.28, "initial-state_shift_in_r²SCAN_eV": 0.97, "of_which_the_change_from_the_perfect_film_eV": 0.8, "absorption_in_the_perfect_film": {"cross-section_in_Mb_at_every_0.5_eV_from_528_eV": {"r²SCAN, whole hole": "0.00 0.00 0.00 0.00 0.00 0.00 0.02 0.06 0.19 0.45 0.78 0.96 0.87 0.71 0.67 0.73 0.83 0.93 0.94 0.89 0.83 0.69 0.61 0.57 0.57 0.57 0.55 0.52 0.53 0.54 0.48 0.37 0.31 0.29 0.27 0.25 0.26 0.26 0.27 0.26 0.27", "r²SCAN, half a hole": "0.00 0.00 0.00 0.00 0.00 0.01 0.04 0.11 0.23 0.42 0.64 0.78 0.81 0.77 0.76 0.75 0.85 1.01 1.03 1.00 0.98 0.92 0.83 0.77 0.75 0.74 0.71 0.71 0.73 0.71 0.59 0.47 0.41 0.36 0.33 0.31 0.31 0.31 0.31 0.31 0.31", "LAK, whole hole": "0.00 0.00 0.00 0.00 0.00 0.00 0.02 0.07 0.23 0.52 0.84 0.96 0.81 0.66 0.66 0.75 0.82 0.88 0.89 0.86 0.77 0.64 0.57 0.54 0.54 0.55 0.52 0.50 0.53 0.55 0.47 0.36 0.30 0.27 0.25 0.25 0.25 0.26 0.26 0.26 0.27"}, "peaks_in_eV_(and_Mb)": {"r²SCAN, whole hole": "533.5 (0.97), 536.8 (0.95)", "r²SCAN, half a hole": "533.9 (0.81), 536.8 (1.04)", "LAK, whole hole": "533.4 (0.96), 536.8 (0.89), 542.4 (0.55)"}, "edge_eV": {"r²SCAN, whole hole": 532.14, "r²SCAN, half a hole": 532.06, "LAK, whole hole": 532.05}, "mean_energy_eV": {"r²SCAN, whole hole": 538.46, "r²SCAN, half a hole": 538.84, "LAK, whole hole": 538.4}}, "absorption_with_the_defect": {"cross-section_in_Mb_at_every_0.5_eV_from_528_eV": {"r²SCAN, whole hole": "0.00 0.00 0.00 0.00 0.00 0.01 0.07 0.19 0.23 0.35 0.65 0.93 1.03 1.00 0.88 0.77 0.79 0.90 1.05 0.96 0.79 0.64 0.56 0.55 0.53 0.49 0.46 0.44 0.41 0.35 0.32 0.30 0.26 0.23 0.23 0.25 0.29 0.31 0.33 0.36 0.38", "r²SCAN, half a hole": "0.00 0.00 0.00 0.00 0.00 0.02 0.09 0.19 0.28 0.46 0.66 0.81 0.88 0.92 0.89 0.88 0.87 1.04 1.27 1.23 1.03 0.88 0.82 0.78 0.70 0.63 0.62 0.60 0.51 0.45 0.40 0.34 0.30 0.27 0.28 0.31 0.33 0.34 0.38 0.41 0.42", "LAK, whole hole": "0.00 0.00 0.00 0.00 0.00 0.01 0.10 0.20 0.22 0.39 0.71 0.95 1.00 0.93 0.81 0.75 0.81 0.93 1.03 0.91 0.73 0.58 0.52 0.52 0.50 0.47 0.44 0.43 0.39 0.33 0.31 0.30 0.26 0.23 0.23 0.25 0.28 0.31 0.32 0.36 0.37"}, "peaks_in_eV_(and_Mb)": {"r²SCAN, whole hole": "534.0 (1.03), 537.1 (1.05)", "r²SCAN, half a hole": "534.5 (0.92), 537.1 (1.29)", "LAK, whole hole": "533.9 (1.01), 537.0 (1.03)"}, "edge_eV": {"r²SCAN, whole hole": 532.16, "r²SCAN, half a hole": 531.85, "LAK, whole hole": 532.16}, "mean_energy_eV": {"r²SCAN, whole hole": 538.22, "r²SCAN, half a hole": 538.49, "LAK, whole hole": 538.17}}, "change_from_the_perfect_film_eV": {"edge": {"r²SCAN, whole hole": 0.02, "r²SCAN, half a hole": -0.22, "LAK, whole hole": 0.11}, "mean energy": {"r²SCAN, whole hole": -0.24, "r²SCAN, half a hole": -0.35, "LAK, whole hole": -0.23}}, "run_times": ["r²SCAN ground state, with core levels and field gradients, in VASP, 2 runs (173 to 174 atoms): 733 to 768 s each on 16 vCPUs (AMD EPYC, Intel Xeon).", "r²SCAN single point with a core hole, and its absorption at that density, in VASP, 2 runs (173 to 174 atoms): 2,288 to 2,827 s each on 16 vCPUs (AMD EPYC).", "r²SCAN single point with half a core hole, and its absorption at that density, in VASP, 2 runs (173 to 174 atoms): 2,326 to 2,831 s each on 16 vCPUs (AMD EPYC, Intel Xeon).", "LAK single point with a core hole, and its absorption at that density, in VASP, 2 runs (173 to 174 atoms): 1,747 to 2,417 s each on 16 vCPUs (AMD EPYC).", "LAK ground state, with core levels and field gradients, in VASP, 2 runs (173 to 174 atoms): 708 to 1,080 s each on 16 vCPUs (AMD EPYC, Intel Xeon)."]}